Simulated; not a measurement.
{"formula": "EuDyCuS3", "space_group": "Pnma", "property": "altermagnetism and spin splitting", "method": {"name": "r²SCAN", "program": "our DFT code", "known_error": "Its classing of a given order agreed with a second analysis for all 137 antiferromagnets in our tests, so it is as sure as the calculated order and structure."}, "notes": ["These values belong to the calculated collinear order, which may well not be the real one, and another order would have others.", "The class leaves out the moments of the 4f electrons that are held in the core, and so holds only while those have no order of their own.", "The remaining notes are on the crystal's structure and ground state.", "Dy is calculated as trivalent, with its 4f electrons held in the core, so their moment and levels are left out. Its PAW file is pslibrary's, regenerated with an added f projector that was set by agreement with VASP.", "r²SCAN can make the volume of a compound of divalent Eu 5% too small.", "r²SCAN puts europium's filled 4f states too high, so the real gap may be much wider than r²SCAN's.", "r²SCAN can choose the wrong magnetic order, or give one to a crystal that really has none."], "caution": "Some of these results are doubtful; see the notes after them.", "structure": {"cell": {"a": 10.229, "b": 3.897, "c": 12.779}, "sites": [["Eu", "4c", 0.2202, 0.25, 0.0005], ["Dy", "4c", 0.4802, 0.25, 0.7596], ["Cu", "4c", 0.2684, 0.25, 0.275], ["S", "4c", 0.0975, 0.25, 0.3933], ["S", "4c", 0.2351, 0.25, 0.6708], ["S", "4c", 0.4511, 0.25, 0.3826]], "relaxed_in": "r²SCAN", "starting_structure": "a calculated one from the Materials Project"}, "values": {"is_altermagnet_without_the_4f_moments_of_Dy": false, "largest_spin_moment_within_a_sphere_without_the_4f_moments_of_Dy_μB": 6.83, "best_other_order_less_best_altermagnet_meV_per_magnetic_atom": -0.4}, "ground_state": {"method": "r²SCAN", "program": "our DFT code", "energy_above_hull_meV_per_atom": 0, "magnetic_order_without_the_4f_moments_of_Dy": "antiferromagnetic", "kind_of_order_is_decided_in_this_method": false}, "notes_on_the_results": {"notes": ["In the calculated order, spins are parallel out to 3.90 Å, and opposed in all of the Eu–Eu pairs at 4.91 Å and in all at 6.05 Å. The real crystal's pattern can be another.", "It isn't an altermagnet, since an inversion takes one spin's atoms to the other's, which makes the two spins' bands the same at every k-point. Of the orders that were searched, the best altermagnet lies within 1 meV per Eu of it, which is too close to rank. That compares the best order of each sort on the structure and k-points of the search's rougher runs, and so leaves out what each gains by relaxing.", "The remaining notes are on the crystal's structure and ground state.", "The magnetic order is undecided, since the lowest states are too close to rank with confidence."]}}